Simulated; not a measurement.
{"formula": "CrMnB", "space_group": "C2/m", "property": "magnetocrystalline anisotropy and orbital moments", "method": {"name": "r²SCAN with spin–orbit coupling, in the projected form, by second variation, summed by tetrahedra, without the spins' canting", "program": "dft", "known_error": "On 20 ferromagnetic metals in our tests, given their measured structures and orders, it had the measured easy direction for 16 and the anisotropy constant within a factor of two for 10, but another order can reverse its sign. r²SCAN has no unique form for spins that can tilt. On 60 random magnets with small cells, in the DFT code but with smearing, older PAW data and coarser k-meshes, the spin–orbit part in its multicollinear form, which we trust less, differed from the projected form's by a median of 21%, and had the other sign for 6."}, "notes": ["These values belong to the calculated collinear order, which may well not be the real one, and another order would have others.", "In the calculated order, spins are opposed in all of the Cr–Cr pairs at 2.40 Å and in all of the Mn–Mn pairs at 2.44 Å. The real crystal's pattern can be another.", "The remaining notes are on the crystal's structure and ground state.", "r²SCAN puts the magnetic metals Cr, Fe and Co too low in energy beside many of their compounds, so one that has been made can seem unstable, most of all where that element is among its competing phases.", "r²SCAN can give a metal moments that are too large, or that the real one lacks, and can choose the wrong order."], "structure": {"cell": {"a": 7.221, "b": 4.281, "c": 5.148, "beta": 134.39}, "sites": [["Cr", "4i", 0.1611, 0, 0.4905], ["Mn", "4i", 0.3277, 0, 0.1684], ["B", "4g", 0, 0.278, 0]], "relaxed_in": "r²SCAN", "starting_structure": "a calculated one, made by putting other elements into a structure from the Materials Project or the Crystallography Open Database and relaxing it with the learned potential PET-OMat"}, "values": {"anisotropy_constant_MJ_per_m3": 0.32, "anisotropy_energy_meV_per_magnetic_atom": 0.028, "easy_axis": "[0.43 0 1]", "hard_axis": "b", "direction_is_clear_of_the_k_point_error": true, "orbital_moments_μB": {"spins along [0.43 0 1]": {"Cr": -0.005, "Mn": 0.018}, "spins along [1 0 0.23]": {"Cr": -0.007, "Mn": 0.013}}}, "ground_state": {"method": "r²SCAN", "program": "dft", "energy_above_hull_meV_per_atom": 63, "magnetic_order": "antiferromagnetic"}, "notes_on_the_results": {"notes": ["Spin–orbit coupling is added to the collinear state by second variation. In r²SCAN the spin moments within atomic spheres are Cr ±1.54, Mn ±2.05, B ±0.09 μB. The magnetic atoms are taken to be those of Cr and Mn.", "The easiest direction is [0.43 0 1]. Spins along [1 0 0.23] cost 0.0284 meV per magnetic atom more, and along b, the hardest, 0.0303. The barrier between the first two is K = 0.320 MJ/m³, to within about 0.030 from the k-points and how they are summed.", "In meV per magnetic atom, the energy along [1 0 0.23] less that along [0.43 0 1] is made of +0.0383 from spin–orbit coupling in second variation with smearing, −0.0052 from removing the smearing and −0.0047 from the dipolar fields between the atoms (without a sample's shape). Half the change in each element's spin–orbit energy is Cr +0.0002, Mn +0.0377, B −0.0001. That splits what two elements cause together equally between them, and would add up to the first part if second order were exact.", "Orbital moments are means over a site's atoms, projected on orthogonalised (Löwdin) atomic orbitals, in second variation, and positive where parallel to the atom's spin.", "The dipolar part is summed over the spin density of the run without spin–orbit coupling. It leaves out each atom's field on itself, taking an atom to be all the points that lie nearest to it. With touching spheres as the atoms, it would be −0.0050 meV per magnetic atom, in place of −0.0047.", "In its projected form, r²SCAN sees the spin density only along the direction that is being tested, so a tilt of the spins away from that direction has no exchange field. Symmetry lets the spins cant when they lie along some of these directions. The projected form leaves out the energy of that canting, which can exceed the whole anisotropy, and reverse its sign.", "The finest k-mesh has 3,000 points. The directions' energies are summed on it by tetrahedra, which have no smearing but converge more slowly with the k-mesh. The density, the spin and orbital moments and the elements' shares have a Gaussian smearing of 0.1 eV. The PAW data and the cutoff, of 528 eV, are the defaults of the DFT code.", "The anisotropy is for 0 K, and includes the dipolar energy. We haven't tested the orbital moments against measurements. The anisotropy belongs to the distorted crystal, and can be quite different in space group Fmmm, with which the relaxation began.", "The remaining notes are on the crystal's structure and ground state.", "The crystal's relaxation began in space group Fmmm with 6 atoms in the primitive cell, and didn't keep that symmetry."]}, "run_times": {"this_property": ["r²SCAN single point (12 atoms, 375 k-points, spin-polarised): 43 s on 4 vCPUs (Intel Xeon).", "NumPy and SciPy, dipolar sum over the spin density: 6 s on 4 vCPUs (Intel Xeon).", "r²SCAN single point with force-theorem magnetic anisotropy, continued from the converged state (12 atoms, 375 k-points, 3,000-point k-mesh for the non-self-consistent bands, spin-polarised): 13 min on 4 vCPUs (Intel Xeon).", "Together these used 54 vCPU-minutes."]}}